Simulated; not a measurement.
{"formula": "MnIr", "space_group": "P4/mmm", "property": "electric field gradients and quadrupole couplings", "method": {"name": "r²SCAN", "program": "dft", "known_error": "These runs use the DFT code's usual PAW data, as the ground state did."}, "notes": ["The gradients are for atoms at rest. Vzz is the tensor's principal value of largest size. A coupling is the size of eQVzz/h, for the isotope's tabulated quadrupole moment Q (Stone, IAEA, INDC(NDS)-0833, 2021).", "Spin–orbit coupling is left out, which can move the gradients at and beside Ir. In our tests it moved some heavy elements' by next to nothing, and Bi's in Bi₂Se₃ by over half.", "The gradients are those of the magnetic state, whose order, uneven filling of the orbitals or slight distortion can give a site a gradient or an asymmetry that the structure's symmetry forbids. Where it makes a site's atoms differ, the largest is given. An NQR line leaves out the hyperfine field of that order, which would split it.", "The remaining notes are on the crystal's structure and ground state.", "r²SCAN can give a metal moments that are too large, or that the real one lacks, and can choose the wrong order.", "r²SCAN's large moments on Mn made several metals' volumes over 5% too large in our tests."], "caution": "Some of these results are doubtful; see the notes after them.", "values": {"sites": {"Mn": {"Vzz_1e21_V_per_m2": -1.02, "asymmetry": 0.0, "isotope": "55Mn", "quadrupole_coupling_size_MHz": 8.18, "highest_NQR_line_MHz": 2.45}, "Ir": {"Vzz_1e21_V_per_m2": 12.5, "asymmetry": 0.0, "Vzz_axis": "along c", "isotope": "191Ir", "quadrupole_coupling_size_MHz": 247, "highest_NQR_line_MHz": 123}}}, "structure": {"cell": {"a": 2.739, "c": 3.613}, "sites": [["Mn", "1a", 0, 0, 0], ["Ir", "1d", 0.5, 0.5, 0.5]], "relaxed_in": "r²SCAN", "starting_structure": "a measured one from the Crystallography Open Database"}, "ground_state": {"method": "r²SCAN", "program": "dft", "energy_above_hull_meV_per_atom": 0, "magnetic_order": "antiferromagnetic"}, "notes_on_the_results": {"notes": ["By Löwdin's projections in the DFT code, Ir's d orbitals hold 8.04 electrons, and dxy + dx²−y² − (dxz + dyz)/2 − dz² is −0.09, with z along the axis of Vzz. These counts move charge from anions to cations, so they compare only between sites with like neighbours, and to about 0.03 electron. A positive imbalance makes Vzz more positive, but uneven p orbitals, which aren't counted, often outweigh it.", "The gradient at Ir is less sure than the known error says.", "At Mn, a coarser mesh of k-points may change the gradient by up to a quarter, or by 0.04 × 10²¹ V/m² where it is small."]}, "run_times": {"this_property": ["r²SCAN single point with electric field gradients (4 atoms, 18,522 k-points, spin-polarised): 73 s on 16 vCPUs (Intel Xeon).", "r²SCAN single point with electric field gradients on a coarser k-mesh as a check (4 atoms, 7,200 k-points, spin-polarised): 68 s on 4 vCPUs (Intel Xeon).", "r²SCAN single point (4 atoms, 3,744 k-points, spin-polarised): 34 s on 4 vCPUs (AMD EPYC).", "Together these used 26 vCPU-minutes."]}}